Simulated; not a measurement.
{"formula": "AgCu2TaS4", "space_group": "P-42m", "property": "lattice thermal conductivity", "of": {"temperature_K": 300}, "method": {"name": "the phonons' Boltzmann equation with three-phonon, four-phonon and isotope scattering, and wave-like tunnelling between branches, on forces from r²SCAN", "program": "The DFT code, phono3py 4.13 and FourPhonon 1.3, with our own scripts for the force constants", "known_error": "In our test of r²SCAN near 300 K on 44 crystals that are bonded in three dimensions, it lay typically 13% above single crystals' measured values and 50% above polycrystals', and one in ten was off by a factor of 2."}, "notes": ["Ag and Cu are ordered here on sites with like surroundings, over which a real sample may mix them at random. The conductivity is the ordered model's. Scattering by disorder is left out, so the disordered alloy's may be several times lower, above all where it mixes unlike masses.", "The conductivity is a mean over directions, for the perfect lattice as it is at 0 K, whether or not that survives to this temperature.", "The force constants were fitted to the forces in 140 randomly displaced supercells, with Born charges found by perturbation theory with r²SCAN.", "The strongest bonds set the cubic forces' share, which says little of a loosely held atom.", "The carriers' medians are weighted by the heat that each mode carries, and that of the free path needn't be the product of the other two. These medians follow whichever modes still carry the heat, so more scattering can raise them.", "Branches are counted from the lowest at each wavevector.", "The phonons' mesh has 1,331 wavevectors, and a listed mode's share of the heat is that of all its equivalent wavevectors together. The modes nearest Γ also stand for the longer waves that the mesh misses, so their shares, and those of the lowest frequencies, depend on the mesh. The four-phonon rates are sampled at random, so the lifetime and share of a mode that is scattered mostly that way can be far off.", "Tunnelling between branches is in the conductivity, and is left out of the shares of the heat and of the medians.", "Wavevectors q are in the reciprocal axes of the conventional cell.", "The values leave out spin–orbit coupling.", "The remaining notes are on the crystal's structure and ground state.", "r²SCAN puts Cu's and Ag's filled d levels too high, so such a compound's gap is typically 0.6 to 1.1 eV too narrow, and can close."], "values": {"conductivity_W_per_m_K": 3.3, "conductivity_by_axis_W_per_m_K": {"a": 3.7, "b": 3.7, "c": 2.6}, "isotopically_pure_conductivity_W_per_m_K": 3.3, "conductivity_in_100_nm_grains_W_per_m_K": 1.7, "conductivity_by_axis_within_one_100_nm_grain_W_per_m_K": {"a": 1.9, "b": 1.9, "c": 1.3}, "frequency_below_which_heat_is_carried_in_100_nm_grains_cm-1": {"50%": 35, "90%": 77}, "percent_of_heat_by_the_lowest_three_branches_in_100_nm_grains": 73, "lattice_thermal_diffusivity_mm2_per_s": 2.0, "isochoric_heat_capacity_MJ_per_m3_K": 1.64, "heat_carriers": {"median_free_path_nm": 130, "median_speed_km_per_s": 1.8, "median_lifetime_ps": 54, "percent_of_heat_capacity_that_carries_half_the_heat": 0.39}, "frequency_below_which_heat_is_carried_cm-1": {"50%": 25, "90%": 68}, "percent_of_heat_by_frequency_cm-1": {"0 to 10": 9, "10 to 20": 21, "20 to 30": 36, "30 to 40": 12, "40 to 50": 4, "50 to 60": 4, "60 to 70": 5, "70 to 80": 4, "over 80": 4}, "percent_of_heat_by_branch": {"1": 33, "2": 31, "3": 21, "4": 5, "5": 5, "6": 1, "7 to 24": 3}, "modes_that_carry_the_most_heat": [{"branch": 3, "at": "q = (1/11, 0, 1/11)", "equivalent_wavevectors": 8, "frequency_cm-1": 25, "speed_km_per_s": 3.4, "lifetime_ps": 78, "percent_of_heat": 5.8}, {"branch": 2, "at": "q = (1/11, 0, 0)", "equivalent_wavevectors": 4, "frequency_cm-1": 11, "speed_km_per_s": 1.9, "lifetime_ps": 370, "percent_of_heat": 5.2}, {"branch": 1, "at": "q = (1/11, 0, 0)", "equivalent_wavevectors": 4, "frequency_cm-1": 8, "speed_km_per_s": 1.5, "lifetime_ps": 490, "percent_of_heat": 4.4}, {"branch": 3, "at": "q = (1/11, 0, 0)", "equivalent_wavevectors": 4, "frequency_cm-1": 22, "speed_km_per_s": 3.9, "lifetime_ps": 72, "percent_of_heat": 4.4}, {"branch": 1, "at": "q = (1/11, 0, 1/11)", "equivalent_wavevectors": 8, "frequency_cm-1": 13, "speed_km_per_s": 1.7, "lifetime_ps": 180, "percent_of_heat": 3.6}, {"branch": 2, "at": "q = (1/11, 0, 1/11)", "equivalent_wavevectors": 8, "frequency_cm-1": 18, "speed_km_per_s": 2.5, "lifetime_ps": 67, "percent_of_heat": 2.8}, {"branch": 1, "at": "q = (1/11, 1/11, 1/11)", "equivalent_wavevectors": 8, "frequency_cm-1": 20, "speed_km_per_s": 2.4, "lifetime_ps": 71, "percent_of_heat": 2.3}, {"branch": 2, "at": "q = (1/11, 0, 2/11)", "equivalent_wavevectors": 8, "frequency_cm-1": 25, "speed_km_per_s": 2.8, "lifetime_ps": 58, "percent_of_heat": 2.3}], "heat_capacity_weighted_anharmonic_linewidth_percent_of_frequency": 3.1, "cubic_forces_at_classical_thermal_displacements_percent_of_harmonic": 19, "four_phonon_percent_of_heat_carrying_phonons_scattering": 19, "tunnelling_percent_of_conductivity": 2}, "structure": {"cell": {"a": 5.536, "c": 5.982}, "sites": [["Ag", "1a", 0, 0, 0], ["Cu", "2f", 0.5, 0, 0.5], ["Ta", "1c", 0, 0, 0.5], ["S", "4n", 0.2467, 0.2467, 0.287]], "relaxed_in": "r²SCAN", "starting_structure": "a calculated one, made by putting other elements into a structure from the Materials Project or the Crystallography Open Database and relaxing it with the learned potential PET-OMat"}, "ground_state": {"method": "r²SCAN", "program": "dft", "energy_above_hull_meV_per_atom": 0, "magnetic_order": "none"}, "notes_on_the_results": {"notes": ["The conductivity would be 24% higher without four-phonon scattering, and unchanged in the relaxation-time approximation.", "Our own correction for the longest sound waves, which phono3py's mesh samples poorly, gives 16% of the conductivity.", "The grains' walls are taken to scatter every phonon. The conductivity in grains includes 0.08 W/(m K) of tunnelling, which was calculated again with the walls' scattering added to the modes' widths. The values by axis within one grain include tunnelling.", "By the fitted force constants, the lowest optical mode at Γ is 55 cm⁻¹, moving the atoms mostly perpendicular to c, with 70% of its kinetic energy on Ag and 18% on Cu; and the lowest mode of the waves that double the cell, at R, is 26 cm⁻¹, with 69% of its kinetic energy on Ag, 15% on S and 14% on Cu. Under 40 cm⁻¹ the fit can be off by tens of cm⁻¹, and can hide a weak instability. A mode can be low because its atoms are heavy, so these shares needn't show which atom is held most loosely.", "A separate calculation of its harmonic spectrum, by frozen waves, found no imaginary mode at its own wavevectors."]}, "run_times": {"this_property": ["Drawing of randomly displaced supercells: 1 s on 4 vCPUs (AMD EPYC).", "r²SCAN single point, 68 runs: from 7 s (40 atoms, 9 k-points) to 18 s (40 atoms, 18 k-points) on 16 vCPUs (AMD EPYC), summing to 12 min.", "r²SCAN single point, 76 runs: from 14 s (24 atoms, 9 k-points) to 30 s (40 atoms, 6 k-points) on 4 vCPUs (AMD EPYC), summing to 28 min.", "r²SCAN DFPT permittivity and Born charges with their ground state (8 atoms, 5×5×5 k-mesh, further k-points of its own for the field's response): 12 s on 16 vCPUs (AMD EPYC).", "phono3py and FourPhonon, phonon Boltzmann transport with three-phonon scattering and randomly sampled four-phonon processes, after a fit of force constants to given forces (8 atoms, 1,331 three-phonon q-points): 3.1 min on 16 vCPUs (AMD EPYC).", "Together these used 5.9 vCPU-hours."]}}